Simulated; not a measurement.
{"formula": "Cu2SiS3", "space_group": "Cmc2_1", "property": "point defect", "of": {"defect": "interstitial Cu"}, "method": {"name": "r²SCAN supercell at one k-point, searched from several starting structures in PBEsol, corrected for its size, and set against HSE06's band edges, with the energies of the states that are stable or nearly so from a larger supercell of 144 atoms", "program": "VASP 6.6.1, with our DFT code for the band edges and the permittivity, and pydefect 0.10.1 for the correction", "known_error": "This sort of defect wasn't checked systematically, but donors' levels deeper than 0.1 eV were 0.4 eV from measured ones on average, and anion vacancies' 0.6 eV; formation energies were 0.5 eV off for Schottky and Frenkel pairs, nearly all in halides, and a like calculation of neutral oxygen vacancies was 0.8 eV off; those tests had no larger supercell."}, "notes": ["Charges from +3 to −1 were calculated, in a supercell of 72 atoms whose images lie 10.9 Å apart. There, at one mean-value k-point, away from Γ, VASP relaxed 32 defect structures with PBEsol, and then, with r²SCAN, the best at each charge that the defect held. A relaxation stops, often at its first step in the second functional, once it is predicted to gain under 4 meV more in the first or 8 meV in the second, and that gain is counted. One that runs out of steps may have up to 50 meV left. The size correction (after Kumagai and Oba) uses a static permittivity of 9.0 to 10.6 by axis.", "Where Cu has a partly filled d or f shell, its levels are less sure, since r²SCAN misplaces such a shell.", "Each charge's spin was chosen in PBEsol, at a k-point that splits degenerate levels, so a higher one may be the true one. Only its likeliest places were calculated, so a lower one may have been missed. Only the nearest neighbours are listed, so longer bonds may be left out.", "The remaining notes are on the crystal's structure and ground state.", "r²SCAN puts Cu's and Ag's filled d levels too high, so such a compound's gap is typically 0.6 to 1.1 eV too narrow, and can close."], "caution": "Some of these results are doubtful; see the notes after them.", "structure": {"cell": {"a": 10.912, "b": 6.351, "c": 6.043}, "sites": [["Cu", "8b", 0.1614, 0.1638, 0], ["Si", "4a", 0, 0.3309, 0.471], ["S", "4a", 0, 0.3448, 0.8429], ["S", "8b", 0.1616, 0.177, 0.375]], "relaxed_in": "r²SCAN", "starting_structure": "a calculated one from the Materials Project"}, "values": {"host_band_gap_eV": 2.39, "stable_charges": [1, -1], "transition_levels": [{"charges": "+1/-1", "above_valence_band_eV": 1.55, "below_conduction_band_eV": 0.84}], "formation_energy_with_fermi_level_at_valence_band_top_eV": {"+1": 0.59, "-1": 3.68}, "formation_energy_with_fermi_level_in_mid_gap_eV": 1.78, "growth_for_these_energies": {"favours_the_defect": "most", "chemical_potentials_from_elements_at_0_K_eV": {"Cu": -0.03}, "in_equilibrium_with": ["the phases into which the crystal would decompose, in its place", "solid Cu₄Si from our own calculations", "solid Cu₅Si₂S₇ (structure by analogy)"]}}, "ground_state": {"method": "r²SCAN", "program": "our DFT code", "energy_above_hull_meV_per_atom": 8, "magnetic_order": "none"}, "notes_on_the_results": {"notes": ["Aligned by the mean electrostatic potential, HSE06's valence-band top lies 0.74 eV below r²SCAN's, and its conduction-band bottom 0.09 eV above r²SCAN's, whose gap is 1.55 eV with the supercell's settings. Unless it is said below, a deep level stays put while those edges move, so its depth changes by that edge's shift.", "With r²SCAN, VASP also relaxed the states that are stable or nearly so in a larger supercell, of 144 atoms whose images lie 14.0 Å apart, and corrected them likewise. That changed their energies by +0.01 eV at +1, −0.05 eV at 0 and −0.06 eV at −1. The results include those changes, while the structures, the relaxation that follows a capture and any other state's energy are the first cell's. Counting from the valence-band top, the first cell alone gave (+1/−1) at 1.58 eV.", "The level (+1/−1) takes more than one electron at once (negative U), and there the charge 0 lies 0.20 eV higher.", "At a charge of +1, it has 3 S at 2.18 to 2.51 Å and 3 Cu at 2.47 to 2.51 Å. At a charge of −1, it has 3 S at 2.23 to 2.27 Å, 1 Si at 2.40 Å and 1 Cu at 2.60 Å, and one Si atom has moved 1.6 Å away from it.", "These energies put the crystal 8 meV per atom above its competing phases of other formulas, which is within the functional's error, so it is taken as level with them, which narrows the chemical potentials' range or fixes them. From its element at 0 K, whatever else that would form, it costs 0.03 eV less.", "At a charge of −1 the defect can capture a hole from the valence-band top, which frees 1.35 eV. Its luminescence isn't settled, since its level (0/−1) turns on whether one of its orbitals moves with a band edge, which is in doubt, so these numbers are only for information. The atoms then move, by 2.3 amu^½ Å in mass-weighted distance, and give 0.18 eV to phonons, so the emission peaks at 1.17 eV. Of that relaxation, 0.04 eV is the correction for the cell's size, mostly for the ions' polarisation beyond it. The motion and its forces are only those within the cell. By the forces that set off that motion, the phonons' mean energy is 32 meV, and so the Huang–Rhys factor is 5.6. That makes the band 0.18 eV wide at half its height in the cold, and 0.24 eV at 300 K. The two states' parabolas cross 1.9 eV up, which is the classical barrier to capture without light. Any error in HSE06's gap passes into these energies. This capture is at the level (0/−1), 1.35 eV above the valence-band top and 1.04 eV below the conduction-band bottom. That isn't among the levels above, since the state at a charge of 0 misses being stable by 0.20 eV where it comes nearest. In that state, with one unpaired electron and 37% of the atoms' spin on one Si and one Cu, it has 3 S at 2.22 to 2.30 Å, 1 Si at 2.37 Å and 1 Cu at 2.55 Å, and one Si atom has moved 1.4 Å away from it.", "These numbers aren't settled, and are only for information. With the Fermi level at the valence-band top, the formation energy came out at 2.33 eV at a charge of 0.", "Another form of this crystal is 2 meV per atom lower, so this one may be unstable to a distortion that this supercell can't hold."]}, "run_times": {"this_property": ["Our DFT code, r²SCAN single point (12 atoms, 48 k-points): 7 s on 4 vCPUs (AMD EPYC).", "Our DFT code, HSE06 single point with band energies (12 atoms, 60 k-points, bands at 7 k-points): 1.8 min on 16 vCPUs (AMD EPYC).", "Our DFT code, r²SCAN single point with band energies (12 atoms, 90 k-points, bands at 4 k-points): 15 s on 4 vCPUs (AMD EPYC).", "Our DFT code, r²SCAN DFPT Γ-point phonons, permittivity and Born charges with their ground state (12 atoms, 72 k-points, further k-points of its own for the field's response): 42 s on 16 vCPUs (AMD EPYC).", "pydefect, finite-size charge corrections, 34 runs: 2 to 4 s each on 4 vCPUs, summing to 74 s.", "Its runs, timed or not, include those on the perfect crystal, and any on an element, but not those behind its hull of competing phases."]}}